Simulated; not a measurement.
{"step": "Rh(acac)(CO)2* + O* → Rh(CH3C(O)CHC(CH2)O)(CO)2* + OH*", "abbreviations": {"acac": "acetylacetonate, C5H7O2"}, "face": "Rh(100)", "about": "Part of a network of reactions for the thermal atomic layer deposition of Rh on itself. The slab was cut from the crystal at rev-vdW-DF2's lattice (a = 3.811 Å), and is 7.6 Å thick, with its lowest 60% of atoms held. In rev-vdW-DF2 its surface energy is 14% above that of the lowest face that was tried, (111). In rev-vdW-DF2's tests of this slab with Cl, CO and an adatom, a finer k-mesh than the energies' moved an energy of adsorption by up to 0.01 eV (0.6%), a wider cell (where the site was the same) by 0.007 eV (0.4%), and more held layers by 0.02 eV (1.1%), where the percentages are of those energies' mean size.", "method": "Plane-wave PAW DFT in our DFT code. rev-vdW-DF2 made the structures and vibrations, from starts that learned potentials proposed, and r²SCAN+rVV10, optB88-vdW and RPBE are single points on those structures. optB88-vdW is close kin to rev-vdW-DF2, so their agreement shows little, and RPBE has no dispersion, so it binds large fragments too weakly. A star marks what is adsorbed. Each fragment is alone in its cell on a clean face, where a film that grows is crowded and rough. Energies are electronic, with no zero-point energy unless they say so. The slab is Rh125, with its lowest 75 atoms held, in a cell of 1.82 nm² by 25 Å, with a dipole correction. Its k-mesh is 2×2 shifted for structures and 3×3 shifted for energies, which are extrapolated from a Gaussian smearing of 0.2 eV. Each energy had a search for lower electronic states. rev-vdW-DF2's also tested for a magnet, and the other methods have spin only where it found one. Wavenumbers are with the slab held still, so by the reduced mass the stretch of a bond to one of its atoms is too low, by up to about half where that atom is much the lighter. Reactants and products are each at their lowest found, and apart, from runs that aren't among those timed here. For a metal complex that any cycle doses, a whole silane, H2, O2, O3 and N2O, that is only among the forms in which it lands from the gas. Atoms count as bonded within 1.22 times the sum of their covalent radii plus 0.1 Å, and hollows of different stacking aren't told apart.", "search": "The learned potential PET-MAD began 18 scans and 40 guesses with the bonds half made, and refined the lowest, which it also tried at 24 other places. Another learned potential climbed from 32 copies of the lowest tops. DFT tried 3 of the lowest paths, and a lower one may exist. Moves between sites and conformers are taken to be faster than the step. One calculator jumped between all these structures, which is the likely cause of any warning on its trajectory's energy.", "known_errors": ["Against 15 barriers of small molecules on Ru, Rh, Ir and NiAl, derived from measurements (three are those of functionals that match molecular beams, one of them RPBE), the mean absolute error was 0.41 eV (46% of the mean size) in rev-vdW-DF2, 0.50 (55%) in r²SCAN+rVV10, 0.35 (39%) in optB88-vdW and 0.16 (18%) in RPBE. On average rev-vdW-DF2 put the 7 from the gas 0.56 eV (77%) too low, the 5 splittings on the surface 0.29 eV (31%) too low and the 3 recombinations 0.28 eV (22%) too high. In rev-vdW-DF2, 29 differences between them of over 0.2 eV (0.87 on average) were 58% off, and 86% had the right sign. So rev-vdW-DF2 missed our pass mark (0.2 eV and 25%, with differences under 50% off and 85% right in sign). RPBE met it. Trends between faces are barely tested. No measured case had a halogen, a precursor or a large ligand, or was on Mo or a silicide.", "In all 26 whole reactions that were checked against tabulated enthalpies (of metal halides, carbonyls and RuO₄), all four methods put the way from the gaseous precursor to the film too far uphill, by a mean 1.6 to 1.9 eV a molecule (47% to 57% of the mean size). Their spread doesn't show this error, and how it's shared among the steps is unknown.", "A random 162 steps were searched again on PET-MAD alone, about three times as hard and from another seed. In rev-vdW-DF2 its top was over 0.1 eV lower (about 14% of a typical barrier) in 24, and that much higher in 11. Only 10 of the lower ones were converged saddles that lead to the products, and those were at most 0.5 eV lower.", "As a test of the program alone, VASP made r²SCAN+rVV10 single points on the same structures for 1099 steps of smaller fragments without spin. Its barriers differed from our DFT code's by a mean 0.004 eV (0.6% of their mean size), and by at most 0.03."], "outcome": "The top is a saddle that was converged on DFT's forces, with a negative curvature along its mode. DFT relaxations from its two sides gave the structures before and after it. Those could stop at 0.05 eV/Å, so either may be a shelf and no true minimum.", "top_above_the_reactants_eV": {"rev-vdW-DF2": 0.92, "r²SCAN+rVV10": 0.96, "optB88-vdW": 0.99, "RPBE": 1.03, "range": "0.11 eV, 11% of their mean size (0.07 eV without RPBE)"}, "reaction_energy_eV": {"rev-vdW-DF2": -0.17, "r²SCAN+rVV10": -0.23, "optB88-vdW": -0.14, "RPBE": -0.13, "range": "0.10 eV, 60% of their mean size (0.09 eV without RPBE)", "signs": "agree"}, "rates": {"about": "By transition-state theory, at kT/h over the highest in free energy of the top and the two sides, with no tunnelling, diffusion or count of equivalent paths. Where two fragments meet, a constant is per site, and is to be multiplied by both coverages. The adsorbate's atoms vibrate harmonically on a rigid slab, with imaginary modes and those under 50 cm⁻¹ raised to that, which understates the entropy of what is loosely bound.", "°C": [200, 300, 400], "forward": {"rev-vdW-DF2_zero_point_change_to_the_top_eV": -0.13, "rev-vdW-DF2_prefactor_over_the_top_at_300_°C_per_s": "1.6e+12", "log10_rate_constant_per_s": {"rev-vdW-DF2": [3.8, 5.2, 6.3], "r²SCAN+rVV10": [3.4, 4.9, 6.0], "optB88-vdW": [3.1, 4.7, 5.8], "RPBE": [2.6, 4.3, 5.5], "range": [1.2, 0.9, 0.8], "range_without_RPBE": [0.7, 0.5, 0.5]}}, "backward": {"rev-vdW-DF2_zero_point_change_to_the_top_eV": -0.15, "rev-vdW-DF2_prefactor_over_the_top_at_300_°C_per_s": "3.2e+12", "log10_rate_constant_per_s": {"rev-vdW-DF2": [2.4, 4.2, 5.4], "r²SCAN+rVV10": [1.3, 3.3, 4.7], "optB88-vdW": [2.0, 3.9, 5.2], "RPBE": [1.6, 3.6, 4.9], "range": [1.1, 0.9, 0.7], "range_without_RPBE": [1.1, 0.9, 0.7]}}}, "in_rev-vdW-DF2": {"apart": {"Rh(acac)(CO)2*": "Rh to 4 Rh; C to 1 Rh (×4); O to 1 Rh (×2); C to 2 Rh", "O*": "O to 4 Rh", "Rh(CH3C(O)CHC(CH2)O)(CO)2*": "Rh to 4 Rh; C to 1 Rh (×6); O to 1 Rh (×2)", "OH*": "O to 2 Rh"}, "along_the_path": {"before": {"eV_against_the_top_on_the_structures_mesh": -0.84, "parting_C11–H13_Å": 1.1, "forming_H13–O20_Å": 2.47, "bonded": "Rh to 4 Rh; C to 1 Rh (×4); O to 1 Rh (×2); C to 2 Rh; O to 2 Rh"}, "top": {"eV_against_the_top_on_the_structures_mesh": 0.0, "parting_C11–H13_Å": 1.36, "forming_H13–O20_Å": 1.36, "bonded": "Rh to 4 Rh; C to 1 Rh (×6); O to 1 Rh (×2); O to 2 Rh"}, "after": {"eV_against_the_top_on_the_structures_mesh": -0.93, "parting_C11–H13_Å": 2.67, "forming_H13–O20_Å": 0.98, "bonded": "Rh to 4 Rh; C to 1 Rh (×6); O to 1 Rh (×2); O to 2 Rh"}}, "at_the_top": {"bonds_to_the_slab_Å": {"Rh1–Rh(s)": [2.67, 2.72, 2.73, 2.76], "C6–Rh(s)": [2.27], "O7–Rh(s)": [2.08], "C8–Rh(s)": [2.27], "C10–Rh(s)": [2.14], "C11–Rh(s)": [2.37], "O15–Rh(s)": [2.11], "C16–Rh(s)": [1.95], "C18–Rh(s)": [1.95], "O20–Rh(s)": [1.96, 1.97]}, "own_bonds_Å": {"C2–C6": 1.51, "Rh1–O7": 2.22, "C6–O7": 1.35, "C6–C8": 1.43, "C8–C10": 1.47, "C10–C11": 1.48, "C11–H13": 1.36, "Rh1–O15": 2.2, "C10–O15": 1.35, "Rh1–C16": 2.02, "C16–O17": 1.18, "Rh1–C18": 2.03, "C18–O19": 1.18}, "bader_charge_e": -1.41, "bader_charges_e": {"Rh1": 0.54, "C2": 0.03, "C6": 0.54, "O7": -1.02, "C8": -0.09, "C10": 0.54, "C11": -0.21, "O15": -1.02, "C16": 0.83, "O17": -1.07, "C18": 0.83, "O19": -1.07, "O20": -0.83}, "work_function_eV": {"clean": 5.37, "with_it": 5.16}, "d_band_centre_of_the_bonded_atoms_when_clean_eV": -1.69, "largest_move_of_a_slab_atom_Å": 0.2, "wavenumbers_cm-1": "1483i 47 63 71 94 107 136 155 185 191 208 213 218 231 234 253 291 317 339 359 374 387 396 403 403 415 437 453 495 504 549 568 588 635 795 845 855 863 948 985 992 1102 1184 1187 1249 1266 1328 1344 1390 1397 1407 1427 1801 1817 2874 2938 2942 3030 3042 3058", "structure_Å": "Rh1 0.00 0.00 1.95; C2 2.68 3.46 2.96; H3 3.63 3.16 2.47; H4 2.64 4.55 3.03; H5 2.69 3.03 3.98; C6 1.50 2.90 2.21; O7 1.57 1.56 2.03; C8 0.26 3.62 2.17; H9 0.29 4.62 2.61; C10 -1.08 3.06 2.07; C11 -2.22 3.96 2.38; H12 -3.15 3.41 2.56; H13 -2.49 5.08 1.67; H14 -1.99 4.65 3.20; O15 -1.35 1.73 2.07; C16 1.37 -1.48 2.09; O17 1.86 -1.92 3.07; C18 -1.52 -1.34 2.09; O19 -2.06 -1.67 3.09; O20 -2.77 6.40 1.44; Rh(s) -1.47 -1.50 0.16; Rh(s) -1.49 1.25 0.02; Rh(s) 1.34 -1.53 0.14; Rh(s) 1.34 1.23 -0.01; Rh(s) 1.33 3.91 0.19; Rh(s) -1.41 3.92 0.15; Rh(s) -1.37 6.65 0.08; Rh(s) -4.17 6.62 0.09"}}, "notes": ["Whatever has over nine atoms other than H is in a wider cell than the rest. Each energy is taken against its own cell's clean slab."], "run_times": ["a search for a fragment's poses with the learned potential PET-MAD (144 atoms): 5,538 s on 16 vCPUs (Intel Xeon).", "a search for a step's saddles with the learned potential PET-MAD (145 atoms): 3,546 s on 16 vCPUs (AMD EPYC).", "rev-vdW-DF2 search for a saddle and its ends in our DFT code, with the learned potential PET-MAD choosing the steps, 2 runs (145 atoms): 1,776 to 3,427 s each on 16 vCPUs (AMD EPYC, Intel Xeon).", "rev-vdW-DF2 relaxation of a slab in our DFT code (125 atoms): 209 s on 16 vCPUs (Intel Xeon).", "a run of our DFT code that needed more memory, 2 runs (125 to 145 atoms): 312 to 912 s each on 16 vCPUs (AMD EPYC, Intel Xeon).", "rev-vdW-DF2 single point on a slab in our DFT code, with a search for lower electronic states, 2 runs (125 to 145 atoms): 1,073 to 1,367 s each on 32 vCPUs (Intel Xeon).", "r²SCAN+rVV10 single point on a slab in our DFT code, with a search for lower electronic states, 2 runs (125 to 145 atoms): 561 to 946 s each on 16 vCPUs (Intel Xeon).", "optB88-vdW single point on a slab in our DFT code, with a search for lower electronic states, 2 runs (125 to 145 atoms): 151 to 369 s each on 16 vCPUs (AMD EPYC, Intel Xeon).", "RPBE single point on a slab in our DFT code, with a search for lower electronic states, 2 runs (125 to 145 atoms): 146 to 285 s each on 16 vCPUs (AMD EPYC, Intel Xeon).", "rev-vdW-DF2 single point on a slab in our DFT code, with a search for lower electronic states (125 atoms): 210 s on 16 vCPUs (Intel Xeon).", "searches for saddles and their ends with a learned potential, and not DFT (145 atoms): 16 s on one shared H100.", "rev-vdW-DF2 force constants of an adsorbate by finite differences in our DFT code, 4 runs (145 atoms): 1,795 to 3,102 s each on 16 vCPUs (Intel Xeon)."]}